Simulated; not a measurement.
{"formula": "PbCu2SiS4", "space_group": "P3_221", "property": "orbital make-up of the electronic states", "method": {"name": "r²SCAN, with Löwdin's projections of the states", "program": "our DFT code", "known_error": "In our tests on 61 crystals, our DFT code and VASP agreed within 0.05 eV on a centre and 1 point on a share nine times in ten, but another choice of orbitals often changes a share by 10 to 60% of itself, and typically moves a centre by 0.1 eV, or by 0.3 for an early metal's d and 0.7 for a metal's p."}, "notes": ["Our DFT code projects the states on free atoms' orbitals, made orthogonal by Löwdin's method, and our own script averages over energy, so counts and shares are approximate.", "A shell's centre is the mean energy of the middle 80% of its filled states, over all its element's atoms, and its marks are the means around their 10% and 90% points. Its count includes its share of the bonds, so a formally empty shell has one too.", "The shares of the highest filled and the lowest empty state are means over any states that are degenerate with them. Those within 0.3 eV can differ, since a flatter band nearby can outweigh that state.", "The rest of the states lies in shells that aren't named, such as most elements' outer s, or in no orbital, as between the atoms. Most metals' empty p shells aren't projected on, so their neighbours' counts and shares take in part of that weight.", "These states are calculated without spin–orbit coupling, which would split Pb 6p, and could mix or swap the make-up of the band edges.", "The remaining notes are on the crystal's structure and ground state.", "r²SCAN puts Cu's and Ag's filled d levels too high, so such a compound's gap is typically 0.6 to 1.1 eV too narrow, and can close.", "With spin–orbit coupling a gap in r²SCAN is usually too narrow, so it needn't be nearer the real one than the gap without."], "values": {"filled_shells": {"Pb 6s": {"electrons_per_atom": 2.0, "centre_eV": -7.94, "lower_mark_eV": -9.4, "upper_mark_eV": -2.8}, "Pb 6p": {"electrons_per_atom": 1.4, "centre_eV": null, "lower_mark_eV": null, "upper_mark_eV": -1.7}, "Cu 3d": {"electrons_per_atom": 9.8, "centre_eV": -1.73, "lower_mark_eV": -3.8, "upper_mark_eV": -0.6}, "Si 3p": {"electrons_per_atom": 2.2, "centre_eV": null, "lower_mark_eV": null, "upper_mark_eV": -2.7}, "S 3p": {"electrons_per_atom": 4.8, "centre_eV": -3.9, "lower_mark_eV": -6.8, "upper_mark_eV": -0.9}}, "shares_within_0.3_eV_of_the_valence_band_top_percent": {"Cu 3d": 51, "S 3p": 43, "Pb 6p": 1, "Si 3p": 1, "the rest": 4}, "shares_within_0.3_eV_of_the_conduction_band_bottom_percent": {"Pb 6p": 73, "S 3p": 9, "Cu 3d": 3, "Si 3p": 2, "the rest": 13}, "shares_of_the_highest_filled_state_percent": {"Cu 3d": 48, "S 3p": 47, "the rest": 5}, "shares_of_the_lowest_empty_state_percent": {"Pb 6p": 79, "S 3p": 5, "Cu 3d": 3, "Si 3p": 1, "the rest": 11}}, "structure": {"cell": {"a": 6.056, "c": 15.127}, "sites": [["Pb", "3a", 0.4683, 0, "2/3"], ["Cu", "6c", 0.0873, 0.4298, 0.5776], ["Si", "3b", 0.2787, 0, "1/6"], ["S", "6c", 0.028, 0.5082, 0.9445], ["S", "6c", 0.0959, 0.7698, 0.5019]], "relaxed_in": "r²SCAN", "starting_structure": "a calculated one from the Materials Project"}, "ground_state": {"method": "r²SCAN", "program": "our DFT code", "energy_above_hull_meV_per_atom": 17, "magnetic_order": "none"}, "notes_on_the_results": {"notes": ["Part of Pb 6p lies far down, among the s bands, which pull its lower mark down to −13.1 eV, and can pull its centre too, which comes out at −4.84 eV, so neither is given as a value.", "Part of Si 3p lies far down, among the s bands, which pull its lower mark down to −13.9 eV, and can pull its centre too, which comes out at −7.85 eV, so neither is given as a value.", "Energies are from the valence-band top, and states are counted down to −12 eV, or −17 for Pb 6s, Pb 6p, Si 3p and S 3p. A shell may have gaps between its marks, so its centre is a mean and needn't be a level. Weight in a distant band can pull a mark far out, and the centre too."]}, "run_times": {"this_property": ["Our DFT code, r²SCAN single point with density of states (24 atoms, 75 k-points, 484-point k-mesh for the density of states): 69 s on 16 vCPUs (AMD EPYC)."]}}